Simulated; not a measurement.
{"formula": "FeIn2TeSe3", "space_group": "P1", "property": "piezoelectric response", "method": {"name": "r²SCAN+rVV10, from the Berry phases and stresses of strained cells, the Born charges and the vibrations at Γ, at 0 K, with those charges from Berry phases, and with the electronic permittivity in PBEsol+U (U = 3.5 eV on Fe), in its magnetic order", "program": "dft", "known_error": "In our tests of r²SCAN on three crystals like wurtzite, d₃₃ was 2 to 20% from the measured one, and a soft crystal's coefficients, or those whose electrons' and atoms' parts largely cancel, can be much further off; none of those tests was on a magnet."}, "notes": ["The coefficients are the independent ones of one domain, in Voigt's notation, with x along a and y in the plane of a and b. e is for a held strain, and d for a free crystal. Both change sign in the inverted crystal.", "The values leave out spin–orbit coupling.", "The remaining notes are on the crystal's structure and ground state.", "Without a U, the gap in r²SCAN+rVV10 of a compound with moments on an open d shell can be several times too narrow.", "r²SCAN+rVV10 can choose the wrong magnetic order, or give one to a crystal that really has none."], "caution": "Some of these results are doubtful; see the notes after them.", "values": {"largest_longitudinal_e_C_per_m2": 0.19, "largest_longitudinal_d_pC_per_N": 3.9, "largest_shear_d_pC_per_N": 7.8, "size_of_hydrostatic_d_pC_per_N": 0.9, "largest_longitudinal_g_mV_m_per_N": 36.2, "largest_thickness_coupling_k2_percent": 0.5, "largest_shear_thickness_coupling_k2_percent": 1.1, "largest_clamped_film_e31f_C_per_m2": 0.2, "largest_harvesting_figure_GPa": 0.35, "e_C_per_m2": {"e11": 0.0, "e12": 0.01, "e13": -0.02, "e14": 0.11, "e15": -0.05, "e16": 0.0, "e21": 0.01, "e22": 0.0, "e23": 0.02, "e24": 0.08, "e25": 0.08, "e26": -0.01, "e31": -0.02, "e32": 0.02, "e33": 0.01, "e34": -0.02, "e35": -0.03, "e36": 0.19}, "d_pC_per_N": {"d11": -0.4, "d12": 1.3, "d13": -0.9, "d14": 4.4, "d15": -2.2, "d16": -0.2, "d21": -0.1, "d22": -0.3, "d23": 1.2, "d24": 3.4, "d25": 3.8, "d26": -0.7, "d31": -1.7, "d32": 0.8, "d33": 0.5, "d34": -0.7, "d35": -1.5, "d36": 7.4}}, "structure": {"cell": {"a": 5.847, "b": 5.906, "c": 7.069, "alpha": 113.87, "beta": 113.42, "gamma": 90.78}, "sites": [["Fe", "1a", 0, 0, 0], ["In", "1a", 0.5098, 0.477, 0.9864], ["In", "1a", 0.7405, 0.2202, 0.4761], ["Te", "1a", 0.1338, 0.6439, 0.7159], ["Se", "1a", 0.3543, 0.3721, 0.2472], ["Se", "1a", 0.6225, 0.0757, 0.7346], ["Se", "1a", 0.9102, 0.8516, 0.2459]], "relaxed_in": "r²SCAN+rVV10", "starting_structure": "a calculated one from the Open Quantum Materials Database"}, "ground_state": {"method": "r²SCAN+rVV10", "program": "dft", "energy_above_hull_meV_per_atom": 36, "magnetic_order": "antiferromagnetic"}, "notes_on_the_results": {"notes": ["Perturbation theory here doesn't take r²SCAN with spin, so the electronic permittivity, on which k² and g rest in part, is PBEsol+U's. HSE06 gave no electronic permittivity. The response to a field didn't converge with the k-points of our usual mesh, and no finer one was run. So PBEsol stood in for HSE06, with a U of 3.5 eV on Fe. In our tests PBEsol+U's value was 8 to 34% above HSE06's in seven magnets, and 81% in one with a narrow gap, so it doesn't compare well with another crystal's in HSE06.", "Elastic constants, with the atoms free and no field: C₁₁ = 43.2, C₁₂ = 27.6, C₁₃ = 28.5, C₂₂ = 48.5, C₂₃ = 26.7, C₃₃ = 45.3, C₄₄ = 24.3, C₅₅ = 23.5 and C₆₆ = 26.9 GPa, among others.", "The longitudinal e is largest in size along (x, y, z) = (−0.47, −0.64, 0.60), at +0.19 C/m². Of that, −0.62 comes from the electrons with the atoms held, and +0.81 from the atoms' shifts.", "A plate's most nearly longitudinal thickness vibration has a coupling k² of up to 0.5%, with the plate's normal along (x, y, z) = (−0.45, −0.66, 0.61). Along it, the static permittivity with the cell held is 11.9, and the stiffness against stretching is 73 GPa. A shear thickness vibration's k² is up to 1.1%, with the normal along (x, y, z) = (0.17, −0.68, 0.71). Its motion is along (x, y, z) = (0.98, 0.07, −0.18), with an e of 0.16 C/m² in size and a stiffness at zero field of 22.4 GPa. The static permittivity along that normal is 12.0.", "In a film that its substrate holds in the plane, the transverse coefficient e₃₁,f, which is the charge on its faces for a stretch in the plane, is up to 0.20 C/m² in size, with the film's normal along (x, y, z) = (−0.03, 0.00, 1.00). With that normal, e₃₁,f is −0.20 C/m² for a stretch along (x, y, z) = (0.74, −0.67, 0.03), against +0.19 for one across that. Of the −0.20, +0.54 comes from the electrons with the atoms held, and −0.74 from the atoms' shifts. The harvesting figure e₃₁,f²/ε is up to 0.35 GPa, with the normal along (x, y, z) = (−0.04, 0.00, 1.00), where the film's relative permittivity is 12.6.", "In size, the largest longitudinal d is 3.9 pC/N, along (x, y, z) = (0.70, −0.37, 0.61). The largest voltage coefficient g of a plate with electrodes on its faces, which is d over the free crystal's permittivity, both along its normal, is 36.2 mV m/N, along (x, y, z) = (0.71, −0.38, 0.59). The largest shear coefficient of any cut is 7.8 pC/N in size, with the field along (x, y, z) = (0.00, 0.04, 1.00), and the shear in the plane normal to the field. The hydrostatic coefficient, which is the polarisation that an equal pressure on all sides gives, is 0.9 pC/N in size.", "The electrons' and the atoms' parts largely cancel, so e and the figures that follow from it are rough.", "A run warned that its k-mesh is coarse for the Berry phase, since the states at two neighbouring points overlap by only 0.77. So e and the figures that follow from it may be off, by an amount that we haven't tested.", "For comparison, the crystal was relaxed again and calculated wholly in PBEsol, with a U of 3.5 eV on Fe, without dispersion forces. Its volume there is 0.5% smaller. Its gap on the k-mesh is then 1.09 eV. That gives a largest longitudinal e of 0.21 C/m² and d of 4.6 pC/N. That relaxation, and any run in PBEsol with phonons or Berry phases, count in this record's times, but not in its values."]}, "run_times": {"this_property": ["r²SCAN+rVV10 finite-difference Γ-point phonons with their ground state (14 atoms, 72 k-points, spin-polarised): 25 min on 16 vCPUs (Intel Xeon).", "r²SCAN+rVV10 single point with Berry-phase polarisation, 56 runs (14 atoms, spin-polarised): from 54 s to 5.9 min (both of those: 280 k-points) on 16 vCPUs, summing to 1.9 h.", "HSE06 single point (14 atoms, 24 k-points, spin-polarised): 2.8 min on 16 vCPUs (Intel Xeon).", "HSE06 DFPT permittivity and Born charges with their ground state (14 atoms, 24 k-points, spin-polarised): 2.2 h on 32 vCPUs (Intel Xeon).", "PBEsol+U single point, 6 runs (14 atoms, spin-polarised): from 15 s (18 k-points, light settings) to 43 s (32 k-points) on 4 vCPUs, summing to 2.1 min.", "PBEsol+U single point, 2 runs (14 atoms, 120 k-points, spin-polarised): 47 to 53 s each on 16 vCPUs (Intel Xeon).", "PBEsol+U search for the lowest filling of the orbitals, 3 runs (14 atoms, 8 k-points, spin-polarised, light settings): 24 to 28 s each on 4 vCPUs, summing to 79 s.", "PBEsol+U single point with band energies, 4 runs (14 atoms, 120 k-points, spin-polarised): from 28 s (bands at 7 k-points) to 1.8 min (bands at 113 k-points) on 16 vCPUs, summing to 4.8 min.", "PBEsol+U DFPT permittivity and Born charges with their ground state (14 atoms, 72 k-points, 576-point k-mesh for the field's response in a reduced basis, spin-polarised): 17 min on 32 vCPUs (Intel Xeon).", "PBEsol+U relaxation (14 atoms, 32 k-points, spin-polarised, 6 steps): 26 s on 16 vCPUs (AMD EPYC).", "PBEsol+U DFPT Γ-point phonons, permittivity and Born charges with their ground state (14 atoms, 72 k-points, spin-polarised): 2.1 h on 32 vCPUs (Intel Xeon).", "PBEsol+U single point with Berry-phase polarisation, 13 runs (14 atoms, 90 k-points, spin-polarised): 18 to 69 s each on 16 vCPUs, summing to 6.2 min.", "Together these used 188 vCPU-hours."]}}